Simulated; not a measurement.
{"formula": "Sr2Ge3O8", "space_group": "C2/m", "property": "point defect", "of": {"defect": "Sb on Ge's site", "site": ["Ge", "4h", 0, 0.2639, 0.5]}, "method": {"name": "r²SCAN supercell at one k-point, searched from several starting structures in PBEsol, relaxed in VASP, given its energies by single points in our DFT code, corrected for its size, and set against HSE06's band edges", "program": "VASP 6.6.1 for the supercells' structures, with our DFT code for their energies, our DFT code for the band edges and the permittivity, and pydefect 0.10.1 for the correction", "known_error": "Twenty donors' levels were 0.15 eV from measured ones on average, but the seven deeper than 0.1 eV were 0.4 off and the worst 1.4; formation energies were 0.5 eV off for Schottky and Frenkel pairs, nearly all in halides, and a like calculation of neutral oxygen vacancies was 0.8 eV off. All those tests but the oxygen vacancies' had VASP's energies for the supercells, and not our DFT code's. The cells weren't relaxed again in our DFT code, which would usually change the energies only slightly."}, "notes": ["Charges from +1 to −1 were calculated, in a supercell of 78 atoms whose images lie 9.9 Å apart. There, at one mean-value k-point, away from Γ, VASP relaxed twelve defect structures with PBEsol, and then, with r²SCAN, the best at each charge that the defect held. A relaxation stops, often at its first step in the second functional, once it is predicted to gain under 4 meV more in the first or 8 meV in the second, and that gain is counted. One that runs out of steps may have up to 50 meV left. The size correction (after Kumagai and Oba) uses a static permittivity of 8.1 to 15.4 by axis. Of two sites it is on the one that is lowest at a charge of +1, by 0.21 eV in PBEsol. Its other charges were started only there, and on another site its levels may differ.", "The remaining notes are on the crystal's structure and ground state.", "The gap in r²SCAN is typically 20 to 30% too narrow, by our tests."], "caution": "Some of these results are doubtful; see the notes after them.", "structure": {"cell": {"a": 11.768, "b": 5.973, "c": 4.969, "beta": 109.83}, "sites": [["Sr", "4i", 0.2778, 0, 0.8312], ["Ge", "2a", 0, 0, 0], ["Ge", "4h", 0, 0.2639, 0.5], ["O", "4i", 0.0936, 0, 0.3969], ["O", "4i", 0.3983, 0, 0.5256], ["O", "8j", 0.0904, 0.218, 0.8828]], "relaxed_in": "r²SCAN", "starting_structure": "a calculated one from the Alexandria database"}, "values": {"host_band_gap_eV": 4.67, "stable_charges": null, "transition_levels": [{"charges": "+1/0", "above_valence_band_eV": null, "below_conduction_band_eV": null}, {"charges": "0/-1", "above_valence_band_eV": null, "below_conduction_band_eV": null}], "formation_energy_with_fermi_level_at_valence_band_top_eV": {"+1": -2.7, "0": null, "-1": 4.95}, "formation_energy_with_fermi_level_in_mid_gap_eV": -0.37, "growth_for_these_energies": {"favours_the_defect": "most", "chemical_potentials_from_elements_at_0_K_eV": {"Sb": -0.08, "Ge": -0.91}, "in_equilibrium_with": ["the phases into which the crystal would decompose, in its place", "solid SrGe₄O₉ from the Materials Project", "solid Sb₂O₃ from the Materials Project", "solid SrSb₂O₆ from the Materials Project"]}, "unpaired_electrons": {"+1": 0, "0": 1, "-1": 0}}, "ground_state": {"method": "r²SCAN", "program": "our DFT code", "energy_above_hull_meV_per_atom": 51, "magnetic_order": "none"}, "notes_on_the_results": {"notes": ["Aligned by the mean electrostatic potential, HSE06's valence-band top lies 0.86 eV below r²SCAN's, and its conduction-band bottom 0.32 eV above r²SCAN's, whose gap is 3.49 eV with the supercell's settings. Unless it is said below, a deep level stays put while those edges move, so its depth changes by that edge's shift.", "The formation energies and levels are from single points in our DFT code with r²SCAN, at the same k-point, on the structures that VASP relaxed: the perfect cell's and the defect's at charges of +1, 0 and −1, and also as the trapped electron distorts it. The elements' energies are our DFT code's too, as the chemical potentials are. The structures, the spins, the orbitals that decide which states count and the relaxation that follows a capture are VASP's. So are r²SCAN's own gap and band edges above.", "The charges' crossing (+1/−1) lies 3.83 eV above the valence-band top.", "At a charge of +1, it has 6 O at 1.96 to 2.07 Å, where Ge had 6 O at 1.86 to 2.08 Å. At a charge of −1, it has 5 O at 2.03 to 2.36 Å, where Ge had 6 O at 1.86 to 2.08 Å (of which 1 O is now 2.58 Å away), and lies 0.4 Å off the site, and 2 O atoms have moved 0.6 to 0.7 Å away from the defect's site. At a charge of 0 the defect has the localised electron. 32% of its orbital is on one Sb, with 50% in all on four O nearby. The Sb's 6 bonds to O, of 1.96 to 2.07 Å, lengthen by between 0.03 and 0.32 Å. Another bond of 2.17 Å, between one Ge and one O, shortens by 0.21 Å.", "These energies put the crystal 51 meV per atom above its competing phases of other formulas, so it is taken as level with them, which narrows the chemical potentials' range or fixes them.", "The following capture's numbers are only for information, and aren't settled, since the energy of one of its two charges isn't. At a charge of 0 the defect can capture a hole from the valence-band top, which frees 3.66 eV. The atoms then move, by 3.2 amu^½ Å in mass-weighted distance, and give 1.80 eV to phonons, so the emission peaks at 1.86 eV. Of that relaxation, 0.42 eV is the correction for the cell's size, mostly for the ions' polarisation beyond it. The motion and its forces are only those within the cell. By the forces that set off that motion, the phonons' mean energy is 56 meV, and so the Huang–Rhys factor is 32. That makes the band 0.75 eV wide at half its height in the cold, and 0.84 eV at 300 K. The two states' parabolas cross 0.48 eV up, which is the classical barrier to capture without light. Any error in HSE06's gap passes into these energies.", "At a charge of 0 the electron is loosely trapped. In our tests such ones came out up to 1.1 eV deeper than in HSE06, so that charge's energy and levels aren't settled.", "These numbers aren't settled, and are only for information. The charges that came out stable are +1, 0 and −1. With the Fermi level at the valence-band top, the formation energy came out at 0.95 eV at a charge of 0. A localised carrier's energy is from an orbital of the distorted cell without it, and moves with its band edge from r²SCAN to HSE06. Counted from the valence-band top, the runs put the level (+1/0) at 3.66 eV and the level (0/−1) at 4.00 eV.", "O₂ is taken as no richer than at 1000 K and 1 bar, and all else is at 0 K. With the Fermi level less than 2.70 eV above the valence-band top its energy is below zero, so it would form until it had pushed the Fermi level back. No growth is in equilibrium with so unstable a crystal. Its own atoms' chemical potentials are on average 0.05 eV higher than those that are used, and one element's may be many times that, which would shift the formation energies, but not the levels.", "Only the nearest neighbours are listed, so longer bonds may be left out. HSE06 often makes so wide a gap too narrow, by a few tenths of an eV or, in the widest, by over 2 eV, so levels may lie further from one edge or both than is given, and one just inside the true gap may be missed. The edges' error also passes into the formation energies of charged states, and of those with a shallow or localised carrier."]}, "run_times": {"this_property": ["Our DFT code, r²SCAN single point (13 atoms, 60 k-points): 10 s on 4 vCPUs (Intel Xeon).", "Our DFT code, HSE06 single point with band energies (13 atoms, 32 k-points, bands at 2 k-points): 39 s on 16 vCPUs (Intel Xeon).", "Our DFT code, r²SCAN single point with band energies (13 atoms, 135 k-points, bands at 4 k-points): 15 s on 4 vCPUs (Intel Xeon).", "Our DFT code, r²SCAN DFPT Γ-point phonons, permittivity and Born charges with their ground state (13 atoms, 60 k-points, further k-points of its own for the field's response): 25 s on 16 vCPUs (AMD EPYC).", "pydefect, finite-size charge corrections, 18 runs: 2 to 4 s each on 4 vCPUs, summing to 43 s.", "Our DFT code, r²SCAN single point, 5 runs (78 atoms, 1 k-point): from 29 s to 64 s (spin-polarised) on 4 vCPUs (Intel Xeon), summing to 3.6 min.", "Our DFT code, r²SCAN single point with band energies (13 atoms, 135 k-points, bands at 16 k-points): 14 s on 4 vCPUs (Intel Xeon).", "Its runs, timed or not, include those on the perfect crystal, and any on an element, but not those behind its hull of competing phases."]}}